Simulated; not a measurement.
{"material": "Sm on Cd₂SeTe(001)", "family": "semiconductors under one contact", "design": {"semiconductor": "Cd2SeTe", "face": "(001)", "contact": "Sm"}, "name": "Sm on Cd₂SeTe(001)", "semiconductor": "Cd2SeTe", "semiconductor_face": "(001)", "contact": "Sm", "contact_structure": "double hcp", "contact_space_group": "P6_3/mmc", "spin": "none, so any magnetic order is left out", "terminating_element": null, "segregated_element": null, "method": "Periodic cells of alternating semiconductor and contact, each with two interfaces and its own orientation of the contact, which takes the strain. The learned potential PET-MAD chose each cell's endings and arrangement. Our DFT code then relaxed all but the semiconductor's middle in r²SCAN (PAW, 480 eV). A barrier joins r²SCAN's Fermi level to the bulk's HSE06 band edges through the electrostatic potential in that middle, with spin–orbit coupling in the valence edge. It and the interface energy are means of the cell's two interfaces. The interface energy is against the bulk semiconductor and the strained contact, whose strain energy is the learned potential's, at the chemical potentials given, which are in the middle of any range that is left free, and against the pure element for any added atoms. That with no reservoir has each cell at the potentials that favour it least, of those that the two crystals allow with the difference between the two mixed elements held as given. A relaxation has settled once its forces are under 0.12 eV/Å and the next step promises under 0.03 eV, or once they are under 0.35 eV/Å and two steps have gained under 0.03 eV.", "check_against_measurements": {"summary": "The calculated electron barriers were compared with 84 published values, for cleanly laid metals and a few silicides on 16 semiconductors, and their difference between two semiconductors under one contact was 0.42 eV off (root mean square), or 0.38 eV without two partly finished cases. Diamond, SiC, GaN and ZnO were then set aside, as their barriers had been 0.6 to 1.2 eV off in separate checks of changing the contact, and on the other eleven it was 0.30 eV off, against 0.58 eV for predicting none, with barriers that were 0.16 eV too low on average, and nearly 0.4 eV on ZnS, ZnTe and CdTe. The difference between two contacts on one III–V crystal was worse than predicting none, and so was that between two nitrides or other such compounds on Si or Ge. On Ge, counting a later comparison, six of the seven contacts that were calculated under 0.35 eV measure 0.49 to 0.60. The ordered alloys, InAs, GaSb, AlSb, AlP, BP, BAs, BeTe, CdSe, the polar faces of CdS, compound contacts on any of these but Si and Ge, hole barriers, interface energies and the effect of changing the face are unchecked.", "properties": {"electron barrier": {"bar": "missed, with an error in a change of 0.42 eV, against a bar of 0.40 and 1.50 for predicting no change, once two partly finished cases are counted", "least_change_taken_as_resolved": "0.45 eV"}}, "failed": {"a barrier's change between two contacts on one III–V crystal": "an error in a change of 0.22 eV, against a bar of 0.40 and 0.17 for predicting no change", "a barrier's change between two nitrides or other such compounds on Si or Ge": "an error in a change of 0.36 eV, against a bar of 0.40 and 0.26 for predicting no change"}}, "known_limit": "Where our DFT code holds a lanthanide's 4f shell in the core, it uses pslibrary's PAW files with an added f projector. That projector was set by agreement with VASP, so a repeat in VASP isn't wholly independent.", "notes": ["the 4f electrons of Sm are held in the core, as for a trivalent atom", "every interface is clean and at 0 K; the search lets the outer 3 to 4 Å of each crystal mix, which for a reactive metal can take up most or all of the contact, as that may be only 11 Å thick", "the search is short and can miss the lowest arrangement, and the barriers have no image lowering or band bending", "the k-mesh is shifted to leave out the zone's centre, so states at a band's very edge aren't sampled; a negative barrier means that the Fermi level lies in the band, and its size is rough", "VASP supplied the band edges' small steps from the k-mesh to the true extrema, and the spin–orbit shift", "the learned potential was given Y in place of Sm", "the two mixed elements' chemical potentials differ as the energies of formation of CdSe and CdTe do, or as nearly as the contact allows", "Cd₂SeTe is an ordered crystal, which stands for the alloy with equal parts", "a parent compound's calculated gap is 0.2 to 0.4 eV too narrow, so this crystal's is probably narrower than the real alloy's"], "caution": "Some of these results are doubtful; see the notes after them.", "electron_barrier_eV": -0.01, "hole_barrier_eV": 1.1, "hse06_band_gap_eV": 1.1, "interface_energy_J_per_m2": null, "interface_energy_with_no_reservoir_J_per_m2": null, "values_are": "means over the cells", "cells_without_a_result": 0, "barrier_standard_error_eV": 0.24, "barrier_standard_error_is": "from the difference between a cell's two interfaces", "chemical_potentials_against_the_elements_eV": {"Cd": -0.55, "Se": -0.95, "Te": -0.55, "Sm": 0.0}, "cells": [{"contact_face": "(0001)", "contact_strains_percent": [4.6, 0.6], "area_angstrom2": 60.8, "formula": "Cd27Se18Sm33Te16", "electron_barrier_eV": 0.03, "hole_barrier_eV": 1.06, "interface_energy_J_per_m2": null, "rough_electron_barriers_at_the_semiconductors_upper_and_lower_faces_from_the_field_in_its_middle_eV": [0.51, -0.44], "k_mesh": [4, 4, 1], "largest_force_eV_per_angstrom": 0.093, "relaxation_settled": true, "thickest_mixed_layer_angstrom": 3.9, "contact_atoms": 33, "contact_atoms_over_3.6_angstrom_from_the_semiconductors": 14, "structure_from_the_learned_potential": {"lattice_angstrom": [[4.5, 4.501, 0.0], [-9.0, 4.501, 0.0], [-0.213, -1.092, 47.458]], "species": ["Sm", "Sm", "Sm", "Sm", "Sm", "Se", "Se", "Se", "Se", "Sm", "Sm", "Sm", "Sm", "Sm", "Se", "Cd", "Cd", "Cd", "Te", "Te", "Te", "Cd", "Cd", "Cd", "Se", "Se", "Se", "Cd", "Cd", "Cd", "Te", "Te", "Te", "Cd", "Cd", "Cd", "Se", "Se", "Se", "Cd", "Cd", "Cd", "Te", "Te", "Te", "Cd", "Cd", "Cd", "Se", "Se", "Se", "Cd", "Cd", "Cd", "Te", "Te", "Te", "Cd", "Cd", "Cd", "Cd", "Se", "Cd", "Se", "Se", "Cd", "Sm", "Sm", "Sm", "Te", "Te", "Te", "Te", "Se", "Sm", "Sm", "Sm", "Sm", "Sm", "Sm", "Sm", "Sm", "Sm", "Sm", "Sm", "Sm", "Sm", "Sm", "Sm", "Sm", "Sm", "Sm", "Sm", "Sm"], "cartesian_positions_angstrom": [[-3.868, 6.352, -18.698], [1.053, 0.985, -18.573], [-0.902, 4.083, -18.192], [-5.328, 3.249, -18.472], [2.57, 4.074, -17.994], [-2.924, 2.283, -17.378], [-5.823, 5.755, -16.611], [-1.909, 5.993, -16.407], [0.712, 3.699, -15.55], [-3.551, 8.037, -15.528], [-3.861, 4.194, -15.307], [-1.316, 1.602, -15.165], [-0.584, 5.579, -13.737], [-6.712, 6.582, -13.75], [-6.069, 3.843, -13.51], [4.132, 4.427, -12.842], [-3.519, 5.924, -12.819], [-2.552, 3.072, -12.721], [-0.005, 2.457, -11.384], [-0.048, 6.571, -10.878], [-5.176, 6.821, -10.748], [-4.507, 4.41, -9.284], [0.045, 0.234, -9.366], [0.098, 4.41, -9.145], [-6.786, 4.512, -7.852], [2.35, 4.515, -7.793], [-2.251, 4.477, -7.852], [-2.25, 6.751, -6.324], [-6.75, 6.751, -6.324], [-2.25, 2.25, -6.324], [0.0, 6.751, -4.631], [-4.5, 6.751, -4.631], [0.0, 2.25, -4.631], [-4.5, 4.501, -2.94], [0.0, 0.0, -2.94], [0.0, 4.501, -2.94], [-6.75, 4.501, -1.47], [2.25, 4.501, -1.47], [-2.25, 4.501, -1.47], [-2.25, 6.751, 0.0], [-6.75, 6.751, 0.0], [-2.25, 2.25, 0.0], [0.0, 6.751, 1.693], [-4.5, 6.751, 1.693], [0.0, 2.25, 1.693], [-4.5, 4.501, 3.384], [0.0, 0.0, 3.384], [0.0, 4.501, 3.384], [-6.75, 4.501, 4.854], [2.25, 4.501, 4.854], [-2.25, 4.501, 4.854], [-2.25, 6.751, 6.324], [-6.75, 6.751, 6.324], [-2.25, 2.25, 6.324], [-0.012, 6.81, 8.012], [-4.537, 6.799, 8.084], [0.029, 2.108, 8.063], [-0.904, 4.517, 9.323], [-3.673, 4.561, 9.605], [3.653, 4.358, 9.862], [-2.104, 2.257, 10.776], [-7.809, 4.43, 11.721], [2.21, 2.43, 11.891], [-0.354, 6.044, 12.005], [-4.419, 5.298, 12.078], [-0.292, 3.53, 12.844], [-0.958, 0.514, 13.345], [-2.621, 6.854, 13.41], [-3.5, 3.285, 13.735], [-4.87, 7.376, 15.42], [1.413, 5.489, 15.517], [0.58, 1.998, 15.529], [-5.762, 3.896, 15.564], [-2.109, 4.799, 15.638], [-1.536, 2.683, 17.546], [-4.164, 5.36, 17.611], [-0.627, 6.232, 17.627], [2.095, 3.491, 17.657], [-7.853, 4.419, 17.68], [-2.68, 6.852, 20.467], [-3.583, 3.26, 20.458], [-0.918, 0.578, 20.477], [-6.282, 5.967, 20.464], [0.002, 4.154, 20.46], [-7.828, 4.463, 23.32], [-4.196, 5.35, 23.332], [-1.518, 2.608, 23.377], [2.053, 3.57, 23.391], [-0.547, 6.208, 23.374], [-5.835, 3.816, 26.084], [-2.075, 4.663, 26.162], [0.58, 2.052, 26.275], [-4.891, 7.381, 26.15], [1.538, 5.599, 26.635]]}, "structure_relaxed_in_r2scan": {"lattice_angstrom": [[4.5, 4.501, 0.0], [-9.0, 4.501, 0.0], [-0.181, -1.02, 47.811]], "species": ["Sm", "Sm", "Sm", "Sm", "Sm", "Se", "Se", "Se", "Se", "Sm", "Sm", "Sm", "Sm", "Sm", "Se", "Cd", "Cd", "Cd", "Te", "Te", "Te", "Cd", "Cd", "Cd", "Se", "Se", "Se", "Cd", "Cd", "Cd", "Te", "Te", "Te", "Cd", "Cd", "Cd", "Se", "Se", "Se", "Cd", "Cd", "Cd", "Te", "Te", "Te", "Cd", "Cd", "Cd", "Se", "Se", "Se", "Cd", "Cd", "Cd", "Te", "Te", "Te", "Cd", "Cd", "Cd", "Cd", "Se", "Cd", "Se", "Se", "Cd", "Sm", "Sm", "Sm", "Te", "Te", "Te", "Te", "Se", "Sm", "Sm", "Sm", "Sm", "Sm", "Sm", "Sm", "Sm", "Sm", "Sm", "Sm", "Sm", "Sm", "Sm", "Sm", "Sm", "Sm", "Sm", "Sm", "Sm"], "cartesian_positions_angstrom": [[-3.866, 6.294, -18.812], [1.082, 0.83, -18.888], [-0.916, 4.056, -18.348], [-5.318, 3.234, -18.61], [2.576, 3.987, -18.037], [-2.905, 2.194, -17.57], [-5.915, 5.722, -16.68], [-1.857, 5.978, -16.432], [0.718, 3.721, -15.564], [-3.542, 8.047, -15.583], [-3.875, 4.107, -15.379], [-1.326, 1.61, -15.258], [-0.553, 5.487, -13.632], [-6.729, 6.559, -13.7], [-6.037, 3.806, -13.494], [3.942, 4.555, -12.818], [-3.574, 5.904, -12.892], [-2.569, 2.908, -12.662], [0.027, 2.531, -11.302], [-0.132, 6.668, -10.745], [-5.13, 6.836, -10.744], [-4.481, 4.508, -9.198], [0.078, 0.216, -9.368], [0.136, 4.474, -9.094], [-6.785, 4.52, -7.802], [2.393, 4.52, -7.756], [-2.223, 4.49, -7.794], [-2.25, 6.751, -6.324], [-6.75, 6.751, -6.324], [-2.25, 2.25, -6.324], [0.0, 6.751, -4.631], [-4.5, 6.751, -4.631], [0.0, 2.25, -4.631], [-4.5, 4.501, -2.94], [0.0, 0.0, -2.94], [0.0, 4.501, -2.94], [-6.75, 4.501, -1.47], [2.25, 4.501, -1.47], [-2.25, 4.501, -1.47], [-2.25, 6.751, 0.0], [-6.75, 6.751, 0.0], [-2.25, 2.25, 0.0], [0.0, 6.751, 1.693], [-4.5, 6.751, 1.693], [0.0, 2.25, 1.693], [-4.5, 4.501, 3.384], [0.0, 0.0, 3.384], [0.0, 4.501, 3.384], [-6.75, 4.501, 4.854], [2.25, 4.501, 4.854], [-2.25, 4.501, 4.854], [-2.25, 6.751, 6.324], [-6.75, 6.751, 6.324], [-2.25, 2.25, 6.324], [-0.022, 6.834, 7.988], [-4.536, 6.847, 8.051], [0.038, 2.132, 8.012], [-0.882, 4.521, 9.303], [-3.667, 4.64, 9.576], [3.453, 4.403, 9.808], [-2.203, 2.33, 10.696], [-7.901, 4.328, 11.557], [2.187, 2.267, 11.857], [-0.184, 5.945, 11.988], [-4.49, 5.225, 12.076], [-0.269, 3.422, 12.736], [-1.157, 0.409, 13.192], [-2.587, 6.881, 13.317], [-3.468, 3.322, 13.862], [-4.862, 7.373, 15.424], [1.386, 5.457, 15.605], [0.53, 1.946, 15.488], [-5.79, 3.856, 15.653], [-2.081, 4.822, 15.718], [-1.532, 2.681, 17.581], [-4.174, 5.373, 17.67], [-0.615, 6.236, 17.781], [2.081, 3.413, 17.699], [-7.902, 4.415, 17.778], [-2.667, 6.874, 20.627], [-3.535, 3.285, 20.592], [-0.933, 0.596, 20.604], [-6.265, 5.978, 20.602], [0.027, 4.132, 20.608], [-7.82, 4.457, 23.422], [-4.198, 5.348, 23.423], [-1.494, 2.602, 23.491], [2.054, 3.564, 23.498], [-0.532, 6.219, 23.454], [-5.735, 3.799, 26.181], [-2.034, 4.691, 26.298], [0.64, 2.056, 26.384], [-4.897, 7.39, 26.226], [1.553, 5.554, 26.754]]}}, {"contact_face": "(0001)", "contact_strains_percent": [0.6, -3.2], "area_angstrom2": 101.3, "formula": "Cd45Se28Sm60Te25", "electron_barrier_eV": -0.04, "hole_barrier_eV": 1.14, "interface_energy_J_per_m2": null, "rough_electron_barriers_at_the_semiconductors_upper_and_lower_faces_from_the_field_in_its_middle_eV": [0.06, -0.15], "depth_of_the_deepest_atom_whose_bonding_differs_from_the_bulks_angstrom": 4.5, "k_mesh": [4, 2, 1], "largest_force_eV_per_angstrom": 0.064, "relaxation_settled": true, "thickest_mixed_layer_angstrom": 9.0, "contact_atoms": 60, "contact_atoms_over_3.6_angstrom_from_the_semiconductors": 24, "structure_from_the_learned_potential": {"lattice_angstrom": [[4.5, 4.501, 0.0], [-13.501, 9.002, 0.0], [-7.677, 2.083, 47.909]], "species": ["Se", "Sm", "Sm", "Sm", "Sm", "Sm", "Sm", "Sm", "Sm", "Se", "Se", "Se", "Sm", "Cd", "Cd", "Sm", "Sm", "Sm", "Sm", "Se", "Sm", "Se", "Cd", "Cd", "Te", "Se", "Te", "Sm", "Sm", "Sm", "Sm", "Te", "Cd", "Te", "Te", "Cd", "Cd", "Cd", "Cd", "Cd", "Se", "Se", "Se", "Se", "Se", "Cd", "Cd", "Cd", "Cd", "Cd", "Te", "Te", "Te", "Te", "Te", "Cd", "Cd", "Cd", "Cd", "Cd", "Se", "Se", "Se", "Se", "Se", "Cd", "Cd", "Cd", "Cd", "Cd", "Te", "Te", "Te", "Te", "Te", "Cd", "Cd", "Cd", "Cd", "Cd", "Se", "Se", "Se", "Se", "Se", "Cd", "Cd", "Cd", "Cd", "Cd", "Te", "Te", "Te", "Te", "Te", "Cd", "Cd", "Cd", "Cd", "Cd", "Cd", "Cd", "Se", "Se", "Cd", "Se", "Se", "Sm", "Cd", "Se", "Sm", "Sm", "Sm", "Sm", "Sm", "Cd", "Te", "Te", "Te", "Te", "Te", "Se", "Sm", "Sm", "Sm", "Sm", "Sm", "Sm", "Sm", "Sm", "Sm", "Sm", "Sm", "Sm", "Sm", "Sm", "Sm", "Sm", "Sm", "Sm", "Sm", "Sm", "Sm", "Sm", "Sm", "Sm", "Sm", "Sm", "Sm", "Sm", "Sm", "Sm", "Sm", "Sm", "Sm", "Sm", "Sm", "Sm"], "cartesian_positions_angstrom": [[-0.975, 6.248, -19.337], [-9.681, 9.65, -18.827], [-6.248, 10.791, -18.533], [-8.766, 13.293, -19.076], [-3.47, 7.939, -18.471], [-4.626, 4.492, -18.502], [2.09, 6.407, -18.759], [-7.046, 7.117, -18.485], [1.19, 2.9, -18.446], [-5.619, 8.792, -16.665], [-9.147, 7.768, -16.561], [-8.764, 11.571, -16.831], [-1.188, 5.03, -16.807], [-1.9, 8.091, -15.53], [0.935, 7.418, -15.963], [-11.55, 9.218, -15.868], [-4.684, 6.229, -15.559], [2.935, 4.817, -15.818], [-7.947, 9.738, -14.874], [0.65, 3.013, -15.473], [-4.074, 10.069, -14.602], [-2.353, 5.388, -14.227], [-0.946, 9.129, -12.706], [-6.319, 11.632, -13.08], [-6.22, 7.78, -13.399], [-10.323, 10.038, -13.427], [2.26, 6.197, -13.224], [-0.168, 4.36, -12.869], [-13.029, 9.422, -12.672], [-3.422, 7.094, -12.173], [-6.846, 8.087, -10.438], [-4.218, 10.231, -11.355], [-8.388, 11.071, -11.162], [-0.818, 6.592, -10.846], [0.945, 2.543, -10.707], [-0.251, -0.211, -9.58], [-9.692, 9.225, -9.566], [-4.622, 5.225, -9.75], [-0.158, 4.531, -8.903], [-4.048, 8.079, -9.06], [-11.566, 8.972, -7.775], [-6.49, 4.538, -7.808], [-6.533, 8.957, -7.861], [2.238, 4.544, -7.783], [-2.522, 4.498, -7.845], [-6.75, 11.252, -6.324], [-2.25, 6.751, -6.324], [-6.75, 6.751, -6.324], [-11.251, 11.252, -6.324], [-2.25, 2.25, -6.324], [-9.0, 6.751, -4.631], [0.0, 6.751, -4.631], [-4.5, 6.751, -4.631], [-9.0, 11.252, -4.631], [0.0, 2.25, -4.631], [-9.0, 9.002, -2.94], [-4.5, 4.501, -2.94], [-4.5, 9.002, -2.94], [0.0, 0.0, -2.94], [0.0, 4.501, -2.94], [-11.251, 9.002, -1.47], [-6.75, 4.501, -1.47], [-6.75, 9.002, -1.47], [2.25, 4.501, -1.47], [-2.25, 4.501, -1.47], [-6.75, 11.252, 0.0], [-2.25, 6.751, 0.0], [-6.75, 6.751, 0.0], [-11.251, 11.252, 0.0], [-2.25, 2.25, 0.0], [-9.0, 6.751, 1.693], [0.0, 6.751, 1.693], [-4.5, 6.751, 1.693], [-9.0, 11.252, 1.693], [0.0, 2.25, 1.693], [-9.0, 9.002, 3.384], [-4.5, 4.501, 3.384], [-4.5, 9.002, 3.384], [0.0, 0.0, 3.384], [0.0, 4.501, 3.384], [-11.251, 9.002, 4.854], [-6.75, 4.501, 4.854], [-6.75, 9.002, 4.854], [2.25, 4.501, 4.854], [-2.25, 4.501, 4.854], [-6.75, 11.252, 6.324], [-2.25, 6.751, 6.324], [-6.75, 6.751, 6.324], [-11.251, 11.252, 6.324], [-2.25, 2.25, 6.324], [-9.005, 6.472, 7.978], [-0.011, 6.738, 8.203], [-4.486, 6.732, 8.043], [-9.008, 11.353, 8.106], [-0.005, 2.148, 7.952], [-8.223, 8.767, 9.177], [0.755, 4.251, 9.652], [-5.403, 8.844, 9.719], [3.576, 4.625, 9.765], [-3.903, 4.548, 9.808], [-7.373, 10.772, 10.888], [-1.548, 5.758, 10.845], [-5.947, 4.865, 11.468], [-11.064, 10.606, 11.574], [-0.313, 2.188, 11.848], [-8.688, 7.942, 12.098], [-4.545, 8.417, 12.292], [2.043, 4.28, 12.53], [-12.731, 8.512, 12.431], [0.58, 6.634, 12.532], [-6.469, 6.791, 13.293], [-2.114, 4.069, 13.438], [-5.7, 10.668, 13.522], [-1.913, 7.706, 13.636], [-9.419, 10.221, 13.678], [-0.588, 1.768, 14.991], [-4.379, 5.277, 15.164], [-11.308, 8.383, 15.334], [2.502, 3.305, 15.427], [-7.278, 8.977, 15.497], [-3.58, 9.679, 15.52], [-0.82, 5.775, 15.542], [-3.779, 2.845, 17.376], [-0.203, 3.798, 17.464], [-8.957, 7.652, 17.621], [-2.723, 6.317, 17.645], [-11.391, 10.279, 17.745], [-7.928, 11.211, 17.682], [-6.196, 5.297, 17.851], [-5.35, 8.753, 17.863], [3.232, 4.912, 17.899], [-12.794, 8.807, 20.604], [-9.311, 9.8, 20.533], [-1.759, 2.407, 20.525], [1.705, 3.334, 20.56], [-4.212, 4.816, 20.508], [-0.695, 5.858, 20.442], [-6.848, 7.315, 20.559], [-3.286, 8.299, 20.568], [-5.836, 10.823, 20.532], [-7.76, 11.342, 23.475], [-8.818, 7.809, 23.494], [3.194, 4.781, 23.518], [-11.298, 10.337, 23.491], [-3.785, 2.784, 23.425], [-0.291, 3.778, 23.454], [-6.283, 5.328, 23.387], [-2.794, 6.29, 23.415], [-5.339, 8.86, 23.442], [-12.773, 8.823, 26.435], [-9.171, 9.966, 26.301], [-1.78, 2.272, 26.44], [1.711, 3.278, 26.54], [-4.392, 4.77, 26.276], [-0.798, 5.751, 26.263], [-6.762, 7.347, 26.268], [-3.34, 8.388, 26.173], [-5.622, 11.022, 26.606]]}, "structure_relaxed_in_r2scan": {"lattice_angstrom": [[4.5, 4.501, 0.0], [-13.501, 9.002, 0.0], [-7.612, 2.002, 48.379]], "species": ["Se", "Sm", "Sm", "Sm", "Sm", "Sm", "Sm", "Sm", "Sm", "Se", "Se", "Se", "Sm", "Cd", "Cd", "Sm", "Sm", "Sm", "Sm", "Se", "Sm", "Se", "Cd", "Cd", "Te", "Se", "Te", "Sm", "Sm", "Sm", "Sm", "Te", "Cd", "Te", "Te", "Cd", "Cd", "Cd", "Cd", "Cd", "Se", "Se", "Se", "Se", "Se", "Cd", "Cd", "Cd", "Cd", "Cd", "Te", "Te", "Te", "Te", "Te", "Cd", "Cd", "Cd", "Cd", "Cd", "Se", "Se", "Se", "Se", "Se", "Cd", "Cd", "Cd", "Cd", "Cd", "Te", "Te", "Te", "Te", "Te", "Cd", "Cd", "Cd", "Cd", "Cd", "Se", "Se", "Se", "Se", "Se", "Cd", "Cd", "Cd", "Cd", "Cd", "Te", "Te", "Te", "Te", "Te", "Cd", "Cd", "Cd", "Cd", "Cd", "Cd", "Cd", "Se", "Se", "Cd", "Se", "Se", "Sm", "Cd", "Se", "Sm", "Sm", "Sm", "Sm", "Sm", "Cd", "Te", "Te", "Te", "Te", "Te", "Se", "Sm", "Sm", "Sm", "Sm", "Sm", "Sm", "Sm", "Sm", "Sm", "Sm", "Sm", "Sm", "Sm", "Sm", "Sm", "Sm", "Sm", "Sm", "Sm", "Sm", "Sm", "Sm", "Sm", "Sm", "Sm", "Sm", "Sm", "Sm", "Sm", "Sm", "Sm", "Sm", "Sm", "Sm", "Sm", "Sm"], "cartesian_positions_angstrom": [[-1.053, 6.275, -19.41], [-9.712, 9.622, -19.053], [-6.316, 10.804, -18.698], [-8.676, 13.422, -19.308], [-3.457, 7.981, -18.514], [-4.551, 4.455, -18.511], [2.105, 6.486, -19.01], [-7.01, 7.08, -18.761], [1.293, 3.003, -18.558], [-5.679, 8.771, -16.763], [-9.147, 7.772, -16.741], [-8.887, 11.635, -17.012], [-1.197, 4.981, -16.909], [-1.905, 8.05, -15.483], [0.901, 7.428, -15.973], [-11.54, 9.24, -15.941], [-4.748, 6.208, -15.624], [3.035, 5.033, -16.01], [-8.013, 9.802, -14.972], [0.706, 3.011, -15.568], [-4.121, 10.165, -14.745], [-2.304, 5.481, -14.285], [-0.517, 8.868, -12.733], [-6.349, 11.629, -13.093], [-6.277, 7.747, -13.422], [-10.382, 9.968, -13.343], [2.178, 6.312, -13.295], [-0.172, 4.29, -12.893], [-13.164, 9.293, -12.651], [-3.419, 7.159, -12.185], [-6.862, 7.984, -10.405], [-4.293, 10.197, -11.407], [-8.379, 10.967, -11.198], [-0.82, 6.506, -10.766], [0.824, 2.443, -10.643], [-0.258, -0.348, -9.558], [-9.692, 9.311, -9.459], [-4.512, 5.186, -9.824], [-0.152, 4.45, -8.853], [-4.043, 8.048, -9.014], [-11.582, 8.967, -7.73], [-6.454, 4.56, -7.821], [-6.551, 8.98, -7.799], [2.245, 4.527, -7.75], [-2.518, 4.485, -7.798], [-6.75, 11.252, -6.324], [-2.25, 6.751, -6.324], [-6.75, 6.751, -6.324], [-11.251, 11.252, -6.324], [-2.25, 2.25, -6.324], [-9.0, 6.751, -4.631], [0.0, 6.751, -4.631], [-4.5, 6.751, -4.631], [-9.0, 11.252, -4.631], [0.0, 2.25, -4.631], [-9.0, 9.002, -2.94], [-4.5, 4.501, -2.94], [-4.5, 9.002, -2.94], [0.0, 0.0, -2.94], [0.0, 4.501, -2.94], [-11.251, 9.002, -1.47], [-6.75, 4.501, -1.47], [-6.75, 9.002, -1.47], [2.25, 4.501, -1.47], [-2.25, 4.501, -1.47], [-6.75, 11.252, 0.0], [-2.25, 6.751, 0.0], [-6.75, 6.751, 0.0], [-11.251, 11.252, 0.0], [-2.25, 2.25, 0.0], [-9.0, 6.751, 1.693], [0.0, 6.751, 1.693], [-4.5, 6.751, 1.693], [-9.0, 11.252, 1.693], [0.0, 2.25, 1.693], [-9.0, 9.002, 3.384], [-4.5, 4.501, 3.384], [-4.5, 9.002, 3.384], [0.0, 0.0, 3.384], [0.0, 4.501, 3.384], [-11.251, 9.002, 4.854], [-6.75, 4.501, 4.854], [-6.75, 9.002, 4.854], [2.25, 4.501, 4.854], [-2.25, 4.501, 4.854], [-6.75, 11.252, 6.324], [-2.25, 6.751, 6.324], [-6.75, 6.751, 6.324], [-11.251, 11.252, 6.324], [-2.25, 2.25, 6.324], [-8.994, 6.468, 7.949], [-0.001, 6.764, 8.145], [-4.484, 6.703, 8.014], [-9.01, 11.32, 8.067], [-0.014, 2.14, 7.931], [-8.258, 8.766, 9.205], [0.644, 4.254, 9.709], [-5.438, 8.805, 9.671], [3.546, 4.571, 9.738], [-3.842, 4.54, 9.845], [-7.274, 10.72, 10.935], [-1.648, 6.102, 10.629], [-6.059, 4.807, 11.251], [-11.09, 10.607, 11.446], [-0.25, 2.197, 11.762], [-8.817, 7.923, 12.0], [-4.559, 8.466, 12.262], [2.045, 4.393, 12.575], [-12.754, 8.496, 12.352], [0.502, 6.7, 12.34], [-6.5, 6.756, 13.163], [-2.118, 4.136, 13.279], [-5.672, 10.686, 13.727], [-1.966, 7.717, 13.632], [-9.512, 10.226, 13.672], [-0.623, 1.758, 14.946], [-4.39, 5.311, 15.113], [-11.476, 8.411, 15.392], [2.365, 3.268, 15.43], [-7.385, 8.899, 15.516], [-3.584, 9.609, 15.627], [-0.743, 5.729, 15.402], [-3.775, 2.841, 17.32], [-0.226, 3.796, 17.483], [-9.051, 7.582, 17.733], [-2.678, 6.306, 17.625], [-11.439, 10.311, 17.84], [-7.987, 11.15, 17.783], [-6.144, 5.252, 17.92], [-5.421, 8.671, 17.924], [3.189, 4.91, 17.891], [-12.797, 8.79, 20.72], [-9.276, 9.793, 20.737], [-1.78, 2.464, 20.588], [1.696, 3.323, 20.662], [-4.212, 4.799, 20.59], [-0.683, 5.893, 20.527], [-6.876, 7.354, 20.711], [-3.342, 8.267, 20.713], [-5.776, 10.862, 20.763], [-7.749, 11.301, 23.694], [-8.817, 7.783, 23.844], [3.149, 4.714, 23.62], [-11.285, 10.308, 23.713], [-3.808, 2.756, 23.562], [-0.308, 3.7, 23.538], [-6.284, 5.35, 23.539], [-2.809, 6.258, 23.577], [-5.396, 8.846, 23.744], [-12.745, 8.844, 26.498], [-9.103, 10.004, 26.653], [-1.68, 2.268, 26.569], [1.713, 3.292, 26.739], [-4.333, 4.748, 26.488], [-0.74, 5.693, 26.365], [-6.802, 7.254, 26.66], [-3.264, 8.397, 26.352], [-5.672, 11.096, 26.921]]}}], "notes_on_the_results": {"why_null": "Values of interface_energy_J_per_m2 and interface_energy_with_no_reservoir_J_per_m2 that aren't known to be sound are left out.", "notes": ["in cells 1 and 2 the two interfaces together are rich in the semiconductor's anions, as the search could choose among a face's endings and add atoms; a real contact with fewer to draw on could have another barrier", "at electron barriers under 0.14 eV the Fermi level is inside r²SCAN's own conduction band, whose electrons may hold the barrier up", "in all of its cells the two crystals have mixed, so the interface isn't abrupt: the barrier there is that of the mixed layer found, and not of the contact's own crystal and face, and the interface energy includes the heat of that reaction, as far as this thin cell and short search let it go", "the search could add or remove atoms at the chemical potentials given, as if from a reservoir", "along (001) this ordered alloy is a stack of pure planes, and the search tried only three of each face's four endings, so which parent compound's layer meets the contact, and a surplus of up to a plane, may come from that limit or from only a slight preference"]}, "run_times": ["structure search with the learned potential PET-MAD, 2 runs (94 to 158 atoms): 469 to 908 s each on 16 vCPUs (AMD EPYC).", "r²SCAN relaxation in our DFT code (94 atoms): 307 s on 16 vCPUs (Intel Xeon).", "r²SCAN single point in our DFT code (94 atoms): 1,112 s on 16 vCPUs (AMD EPYC).", "r²SCAN relaxation in our DFT code (158 atoms): 571 s on 60 vCPUs (AMD EPYC).", "r²SCAN single point in our DFT code (158 atoms): 206 s on 60 vCPUs (AMD EPYC)."]}